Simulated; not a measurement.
{"formula": "VCo3", "space_group": "P6_3/mmc", "property": "magnetic ground state among collinear orders", "method": {"name": "r²SCAN", "program": "dft", "known_error": "On metals of V to Ni other than oxides and halides in our tests, it told rightly whether a magnet has a net moment or is an antiferromagnet in 82 of 96, made strong magnets' net moments 14% too large on average, and gave moments to 13 of 22 that have no magnetic order. Its competing phases and elements may have used one too. Put on one zero, their energies agreed within 0.13 meV per atom in nine of ten, but about one magnetic run in fifty ended in another state."}, "notes": ["The moments are spins alone, and a site's is that within a sphere whose radius is about 0.4 of its atom's shortest bond.", "A label such as V1 counts that element's sites, in the structure's order.", "Moments that are too large can reverse the polarisation's sign, as they do in iron.", "r²SCAN puts the magnetic metals Cr, Fe and Co too low in energy beside many of their compounds, so one that has been made can seem unstable, most of all where that element is among its competing phases.", "In our tests r²SCAN made most magnetic metals' net moments too large, a few by over half. A weak moment can be several times too large, and even a large one may not be real."], "caution": "Some of these results are doubtful; see the notes after them.", "values": {"magnetic_order": "ferrimagnetic", "kind_of_order_is_decided_in_this_method": true, "net_moment_μB_per_formula_unit": 1.88, "magnetisation_T": 0.51, "site_moments_μB": {"V1": -1.21, "V2": -1.1, "Co1": 1.08, "Co2": 1.2}, "spin_polarisation_at_fermi_level_percent": -91, "list_of_orders": [{"order": "the ground state's order (spins opposed in all of the Co1–V2 pairs at 2.45 Å and none of the Co2–Co2 pairs at 2.47 Å)", "energy_meV_per_magnetic_atom": 0}, {"order": "spins opposed in all of the Co1–V2 pairs at 2.45 Å and half of the Co2–Co2 pairs at 2.47 Å (0.6 to 1.1 μB on V)", "energy_meV_per_magnetic_atom": 13.1}, {"order": "spins opposed in 3/4 of the Co1–V2 pairs at 2.45 Å and half of the Co2–Co2 pairs at 2.47 Å (0.2 to 1.0 μB on V)", "energy_meV_per_magnetic_atom": 27}]}, "structure": {"cell": {"a": 4.978, "c": 12.136}, "sites": [["V", "2b", 0, 0, 0.25], ["V", "4f", "1/3", "2/3", 0.089], ["Co", "6h", 0.5042, 0.0084, 0.25], ["Co", "12k", 0.1664, 0.3328, 0.5827]], "relaxed_in": "r²SCAN", "starting_structure": "a calculated one from the Materials Project"}, "ground_state": {"method": "r²SCAN", "program": "dft", "energy_above_hull_meV_per_atom": 35}, "notes_on_the_results": {"notes": ["By their coarse meshes of k-points, the list's energies can be several meV off.", "The polarisation is averaged over about 0.1 eV, and is negative since it favours the minority spin.", "Spins are parallel out to 2.43 Å, and opposed in all of the Co1–V2 pairs at 2.45 Å and in none of the Co2–Co2 pairs at 2.47 Å.", "This is the lowest state found from 87 collinear starts. The list's distances and energies, per V or Co atom, are from rougher runs with fewer k-points, on the structure relaxed from parallel spins. Some spins of a parallel start turned over by themselves, so there is no relaxed parallel state to compare with. The list leaves out further states, from +31 up."]}}